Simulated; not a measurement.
{"formula": "BaSr3Sn2", "space_group": "Pmc2_1", "property": "infrared spectrum", "method": {"name": "r²SCAN, from the harmonic vibrations at Γ and the Born charges", "program": "dft", "known_error": "In our tests of r²SCAN on 200 measured infrared and Raman lines of 41 crystals, half of the frequencies were within 1.6% and nine in ten within 7%, soft ones worst, but no intensity was compared with a measurement."}, "notes": ["By symmetry, the optical modes are 6A2, seen in Raman spectra alone; and 11A1 + 5B1 + 11B2, seen in both Raman and infrared spectra.", "The lines are at their harmonic, transverse frequencies. Stability away from Γ wasn't calculated. Intensities are areas, averaged over directions and for a mole of the formula as it's written. A relative one has the largest as 100, and is null where symmetry forbids the line. Brackets give the direction of the field that is absorbed. Only the main shares of the kinetic energy are given.", "The values leave out spin–orbit coupling."], "caution": "Some of these results are doubtful; see the notes after them.", "values": {"infrared_active_lines": 27, "strongest_line_cm-1": 122, "its_intensity_km_per_mol": 162, "total_intensity_km_per_mol": 1269, "highest_polar_longitudinal_frequency_cm-1": 144, "lines": [{"frequency_cm-1": 47, "symmetry": "A2", "relative_intensity": null, "raman_active": true, "kinetic_energy": "Sn 44%, Ba 30%, Sr 26%"}, {"frequency_cm-1": 51, "symmetry": "B2 (∥ b)", "relative_intensity": 13, "raman_active": true, "kinetic_energy": "Sr 48%, Sn 32%, Ba 20%"}, {"frequency_cm-1": 51, "symmetry": "A1 (∥ c)", "relative_intensity": 11, "raman_active": true, "kinetic_energy": "Ba 42%, Sr 33%, Sn 24%"}, {"frequency_cm-1": 55, "symmetry": "A1 (∥ c)", "relative_intensity": 5, "raman_active": true, "kinetic_energy": "Ba 45%, Sr 29%, Sn 26%"}, {"frequency_cm-1": 56, "symmetry": "B1 (∥ a)", "relative_intensity": 5, "raman_active": true, "kinetic_energy": "Sr 57%, Sn 24%, Ba 19%"}, {"frequency_cm-1": 60, "symmetry": "A2", "relative_intensity": null, "raman_active": true, "kinetic_energy": "Sn 43%, Ba 42%"}, {"frequency_cm-1": 66, "symmetry": "A1 (∥ c)", "relative_intensity": 6, "raman_active": true, "kinetic_energy": "Sr 73%, Ba 20%"}, {"frequency_cm-1": 69, "symmetry": "B2 (∥ b)", "relative_intensity": 1, "raman_active": true, "kinetic_energy": "Sr 61%, Ba 37%"}, {"frequency_cm-1": 70, "symmetry": "A1 (∥ c)", "relative_intensity": 0, "raman_active": true, "kinetic_energy": "Sn 38%, Sr 35%, Ba 27%"}, {"frequency_cm-1": 70, "symmetry": "A2", "relative_intensity": null, "raman_active": true, "kinetic_energy": "Sr 65%, Sn 29%"}, {"frequency_cm-1": 70, "symmetry": "B1 (∥ a)", "relative_intensity": 92, "raman_active": true, "kinetic_energy": "Ba 55%, Sn 40%"}, {"frequency_cm-1": 73, "symmetry": "A2", "relative_intensity": null, "raman_active": true, "kinetic_energy": "Sr 50%, Sn 29%, Ba 21%"}, {"frequency_cm-1": 77, "symmetry": "B2 (∥ b)", "relative_intensity": 27, "raman_active": true, "kinetic_energy": "Ba 45%, Sn 42%"}, {"frequency_cm-1": 81, "symmetry": "A1 (∥ c)", "relative_intensity": 86, "raman_active": true, "kinetic_energy": "Sr 63%, Sn 26%"}, {"frequency_cm-1": 81, "symmetry": "B1 (∥ a)", "relative_intensity": 84, "raman_active": true, "kinetic_energy": "Sn 56%, Sr 44%"}, {"frequency_cm-1": 83, "symmetry": "A1 (∥ c)", "relative_intensity": 16, "raman_active": true, "kinetic_energy": "Sn 77%"}, {"frequency_cm-1": 86, "symmetry": "B2 (∥ b)", "relative_intensity": 10, "raman_active": true, "kinetic_energy": "Sn 67%, Sr 28%"}, {"frequency_cm-1": 88, "symmetry": "B2 (∥ b)", "relative_intensity": 12, "raman_active": true, "kinetic_energy": "Sr 54%, Sn 30%, Ba 17%"}, {"frequency_cm-1": 95, "symmetry": "B2 (∥ b)", "relative_intensity": 72, "raman_active": true, "kinetic_energy": "Sn 52%, Sr 31%, Ba 17%"}, {"frequency_cm-1": 96, "symmetry": "A1 (∥ c)", "relative_intensity": 84, "raman_active": true, "kinetic_energy": "Sn 52%, Sr 45%"}, {"frequency_cm-1": 102, "symmetry": "B2 (∥ b)", "relative_intensity": 7, "raman_active": true, "kinetic_energy": "Sr 59%, Sn 37%"}, {"frequency_cm-1": 105, "symmetry": "B2 (∥ b)", "relative_intensity": 8, "raman_active": true, "kinetic_energy": "Sr 45%, Sn 43%"}, {"frequency_cm-1": 107, "symmetry": "A1 (∥ c)", "relative_intensity": 36, "raman_active": true, "kinetic_energy": "Sr 60%, Sn 39%"}, {"frequency_cm-1": 113, "symmetry": "A1 (∥ c)", "relative_intensity": 2, "raman_active": true, "kinetic_energy": "Sr 75%, Ba 17%"}, {"frequency_cm-1": 114, "symmetry": "B2 (∥ b)", "relative_intensity": 0, "raman_active": true, "kinetic_energy": "Sr 70%, Ba 16%"}, {"frequency_cm-1": 121, "symmetry": "A2", "relative_intensity": null, "raman_active": true, "kinetic_energy": "Sr 69%, Sn 31%"}, {"frequency_cm-1": 122, "symmetry": "B1 (∥ a)", "relative_intensity": 100, "raman_active": true, "kinetic_energy": "Sr 71%, Sn 28%"}, {"frequency_cm-1": 124, "symmetry": "A1 (∥ c)", "relative_intensity": 8, "raman_active": true, "kinetic_energy": "Sr 69%, Sn 28%"}, {"frequency_cm-1": 126, "symmetry": "A2", "relative_intensity": null, "raman_active": true, "kinetic_energy": "Sr 75%, Sn 25%"}, {"frequency_cm-1": 127, "symmetry": "B2 (∥ b)", "relative_intensity": 47, "raman_active": true, "kinetic_energy": "Sr 78%, Sn 21%"}, {"frequency_cm-1": 130, "symmetry": "A1 (∥ c)", "relative_intensity": 1, "raman_active": true, "kinetic_energy": "Sr 63%, Sn 37%"}, {"frequency_cm-1": 131, "symmetry": "B1 (∥ a)", "relative_intensity": 0, "raman_active": true, "kinetic_energy": "Sr 81%, Sn 16%"}, {"frequency_cm-1": 134, "symmetry": "B2 (∥ b)", "relative_intensity": 48, "raman_active": true, "kinetic_energy": "Sr 70%, Sn 25%"}]}, "structure": {"cell": {"a": 5.43, "b": 10.134, "c": 8.721}, "sites": [["Ba", "2a", 0, 0.07, 0], ["Sr", "2a", 0, 0.3279, 0.3704], ["Sr", "2b", 0.5, 0.178, 0.6709], ["Sr", "2b", 0.5, 0.4281, 0.0436], ["Sn", "2a", 0, 0.358, 0.7614], ["Sn", "2b", 0.5, 0.147, 0.2781]], "relaxed_in": "r²SCAN", "starting_structure": "a calculated one from the Alexandria database"}, "ground_state": {"method": "r²SCAN", "program": "dft", "energy_above_hull_meV_per_atom": 4, "magnetic_order": "none"}, "notes_on_the_results": {"notes": ["The second strongest line, at 70 cm⁻¹, is 92% as strong as the strongest, so a small error could make them change places.", "The Born charges, as means over directions and each element's atoms, are 2.32 for Ba, 1.89 for Sr and −3.99 for Sn. A line's dipole needn't follow from the mean Born charges, since their principal values run from 1.50 to 2.53 for Sr.", "The remaining notes are on the crystal's structure and ground state.", "In r²SCAN, a gap as narrow as this crystal's is often half the real one, or less."]}, "run_times": {"this_property": ["r²SCAN DFPT Γ-point phonons, permittivity and Born charges with their ground state (12 atoms, 90 k-points, further k-points of its own for the field's response): 4.4 min on 16 vCPUs (Intel Xeon)."]}}